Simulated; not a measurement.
{"material": "amorphous Si₄₈Se₂₉Te₂₃", "nominal_atomic_percent": {"Se": 29.0, "Si": 48.0, "Te": 23.0}, "how_its_cells_were_made": "A learned potential (a NEP) cooled 6 melts of about 100 atoms (starting temperature 1200 K) at 0.7 K/ps, under 0.3 GPa, and another, PET-MAD, annealed them. VASP, in r²SCAN+rVV10 without spin, then relaxed each glass's atoms and volume at 0 K. The melts were cooled under a load, which was chosen to bring six trial glasses near their measured densities. So fast a quench leaves more disorder than a real glass has, and the composition may really crystallise or unmix.", "cell": "Number 1 of 6. One cell's values scatter about the glass's.", "atoms_in_the_cell": {"Se": 29, "Si": 48, "Te": 23}, "structure": {"method": "A learned potential's quench, last relaxed in r²SCAN+rVV10 by our DFT code.", "cubic_cell_side_angstrom": 14.318, "positions_angstrom": {"Se": [[4.66, 0.82, 0.66], [12.38, 13.38, 12.5], [6.74, 10.24, 9.3], [13.28, 8.87, 2.58], [10.83, 12.71, 9.28], [3.04, 11.39, 8.33], [2.37, 1.78, 3.61], [3.2, 6.06, 11.11], [10.19, 7.61, 1.25], [13.78, 10.14, 7.22], [12.18, 5.67, 3.77], [11.03, 9.89, 4.64], [6.18, 11.45, 0.08], [5.55, 10.8, 5.82], [6.42, 8.83, 2.91], [0.88, 2.0, 6.86], [1.93, 13.11, 12.2], [2.37, 9.12, 0.62], [6.73, 4.64, 7.63], [11.82, 1.63, 0.55], [8.05, 0.1, 14.22], [8.25, 1.23, 8.86], [1.29, 13.1, 5.71], [2.23, 2.96, 13.98], [8.76, 12.33, 6.68], [6.57, 7.73, 14.07], [13.91, 5.42, 10.62], [8.87, 11.64, 11.76], [5.48, 13.54, 10.46]], "Si": [[1.84, 14.23, 10.21], [12.58, 14.3, 3.9], [13.1, 3.81, 12.1], [3.69, 13.52, 9.0], [0.9, 7.9, 13.71], [13.38, 0.97, 7.86], [7.91, 7.51, 1.61], [12.4, 11.32, 5.79], [14.3, 6.01, 0.53], [10.63, 9.37, 14.13], [1.06, 9.71, 2.4], [2.76, 0.25, 1.89], [7.11, 10.65, 4.1], [0.6, 13.98, 1.07], [6.25, 9.19, 7.31], [1.34, 4.29, 1.29], [5.87, 8.74, 10.78], [0.09, 4.16, 6.66], [8.3, 12.18, 13.89], [9.65, 2.12, 3.8], [13.14, 4.67, 8.6], [11.96, 0.52, 6.08], [14.29, 13.49, 9.08], [0.47, 2.24, 12.62], [11.32, 2.64, 5.35], [6.5, 5.01, 9.89], [13.4, 1.18, 2.05], [1.76, 6.6, 3.87], [13.94, 6.68, 2.76], [13.05, 10.01, 10.9], [12.79, 12.38, 10.44], [13.26, 3.82, 4.66], [9.5, 9.45, 12.07], [8.25, 2.95, 7.33], [0.89, 11.95, 7.61], [6.24, 13.52, 1.03], [6.01, 1.17, 9.36], [13.88, 12.44, 4.34], [0.82, 12.0, 2.4], [7.67, 7.95, 12.08], [4.95, 6.81, 9.83], [0.41, 2.87, 2.96], [10.52, 3.58, 7.31], [2.2, 8.06, 11.68], [10.98, 12.87, 6.94], [0.13, 14.23, 13.11], [8.97, 10.38, 5.51], [12.04, 2.64, 8.87]], "Te": [[8.62, 5.88, 10.99], [3.33, 5.58, 2.16], [13.25, 9.73, 13.49], [1.66, 2.39, 10.41], [4.52, 0.92, 7.34], [10.14, 11.41, 1.14], [11.14, 5.99, 7.72], [10.11, 13.96, 3.37], [6.64, 13.16, 3.51], [9.55, 3.5, 1.69], [3.3, 12.31, 2.9], [4.32, 7.6, 7.52], [12.12, 5.36, 13.83], [7.43, 2.3, 5.02], [3.98, 9.84, 12.04], [0.67, 8.77, 9.81], [2.24, 5.23, 5.97], [5.58, 2.98, 11.07], [11.11, 2.56, 11.18], [8.37, 8.15, 6.52], [2.36, 8.98, 4.45], [7.73, 5.42, 2.96], [10.99, 8.7, 10.22]]}}, "density": {"method": "The volume that VASP's r²SCAN+rVV10 gave after the learned potential's quench.", "known_error": "It was about 4% under the measured density in 32 chalcogenide glasses and films.", "g_per_cm3": 3.72}, "thermal_conductivity": {"method": "Calculated by the harmonic theory of Allen and Feldman, in r²SCAN+rVV10 without spin, by our plane-wave PAW DFT code. That relaxed the cell's atoms again at its volume, to 0.003 eV/Å, and found its force constants by perturbation theory, at 300 eV and Γ. They were interpolated to 4×4×4 wavevectors, with the long-ranged forces of the Born charges. A mode's diffusivity sums its couplings to the others by the heat flux, and we gave that sum's delta function a Gaussian's standard deviation of 0.54 meV, which is four spacings of the lower half of the modes. The modes have Bose–Einstein statistics, and the structure is frozen at every temperature. Anharmonicity, the long free paths of sound waves, any electrons' heat and a film's interfaces are left out.", "known_error": "It usually reads low, and it failed its check on changes. For about 35 chalcogenide glasses and films at room temperature, it gave a median of about 0.75 of the measured value, and 0.6 to 1.15 for eight in ten. Most bulk selenides read about 0.7, as did Ge₂Sb₂Te₅, the best-measured film, while one laboratory's films and two Te-rich glasses mostly read high. It followed the changes among bulk Ge–Ga–Se glasses, but among like tellurides it did worse than assuming none. Other temperatures are unchecked, and many such glasses soften or crystallise below 600 K.", "at_300_k_w_per_m_k": 0.174, "along_x_y_and_z_at_300_k_w_per_m_k": [0.161, 0.17, 0.19], "by_temperature_w_per_m_k": {"100 K": 0.143, "150 K": 0.158, "200 K": 0.166, "250 K": 0.171, "300 K": 0.174, "400 K": 0.177, "500 K": 0.179, "600 K": 0.18}}, "dielectric_response": {"method": "Perturbation theory in r²SCAN+rVV10 by our DFT code, on one shifted k-point, with the ions' part from the harmonic modes at Γ. One soft mode can dominate that part in a cell.", "known_error": "These weren't checked against measurements, and defect levels in a quenched cell's gap can inflate them. In 99 chalcogenide cells the electronic constant was a median 6% above that of a method in VASP, and the static one 9%.", "electronic_dielectric_constant": 7.7, "static_dielectric_constant": 10.1, "mean_born_charges_e": {"Se": -1.45, "Si": 1.29, "Te": -0.86}}, "run_times": ["r²SCAN+rVV10 relaxation, perturbation theory with a field and Allen–Feldman sums in our DFT code (100 atoms): 690 s on 16 vCPUs (AMD EPYC)."]}